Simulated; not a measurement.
{"formula": "La2MgSnO6", "space_group": "P2_1/c", "property": "dielectric response", "method": {"name": "r²SCAN perturbation theory, at 0 K", "program": "dft", "known_error": "In our tests against measurements, in r²SCAN, electronic permittivities of main-group and closed-shell compounds were typically 4% too high (65 crystals), and static ones from 20 to 40 were 16% off (20, mostly measured at room temperature)."}, "notes": ["The indices and the reflectance, at normal incidence, hold well below the gap and above the vibrations, and the polarisability is by Clausius and Mossotti's relation. A single permittivity is a mean over directions, and the single index and the reflectance follow from the mean electronic permittivity. The principal indices are listed lowest first, and the birefringence is their spread.", "Tensors have x along a and y in the plane of a and b, and a Born tensor is that of the atom at its site's listed position, with a row for each direction of the field. An element's sites are numbered in the structure's order.", "The listed frequencies are harmonic, at Γ and transverse, with each degenerate set given once. Stability away from Γ wasn't calculated.", "The values leave out spin–orbit coupling.", "The remaining notes are on the crystal's structure and ground state.", "The gap in r²SCAN is typically 20 to 30% too narrow, by our tests."], "caution": "The crystal's structure or ground state is in some doubt; see the notes after the results.", "values": {"static_permittivity": 21.6, "electronic_permittivity": 4.23, "ionic_permittivity": 17.4, "refractive_index": 2.06, "principal_refractive_indices": [2.039, 2.054, 2.075], "birefringence": 0.036, "reflectance_below_the_gap": 0.119, "electronic_polarisability_Å3_per_formula_unit": 16.1, "static_permittivity_tensor": [[21.7, 0, 0.1], [0, 21.9, 0], [0.1, 0, 21.2]], "electronic_permittivity_tensor": [[4.3, 0, 0.03], [0, 4.22, 0], [0.03, 0, 4.16]], "born_charges_e": [{"site": "La", "mean": 4.19, "tensor": [[4.4, 0.29, 0.12], [0.07, 4.19, -0.02], [-0.09, 0.11, 3.97]]}, {"site": "Mg", "mean": 2.21, "tensor": [[2.2, 0.06, -0.06], [0.04, 2.21, 0.08], [-0.04, 0.05, 2.22]]}, {"site": "Sn", "mean": 3.8, "tensor": [[3.82, -0.05, -0.2], [0.32, 3.75, -0.16], [0.39, 0.03, 3.85]]}, {"site": "O1", "mean": -2.39, "tensor": [[-2.48, -0.07, -0.05], [-0.07, -2.33, 0.01], [-0.1, -0.08, -2.35]]}, {"site": "O2", "mean": -2.39, "tensor": [[-2.26, 0.06, -0.12], [0.03, -2.58, -0.25], [-0.15, -0.27, -2.34]]}, {"site": "O3", "mean": -2.42, "tensor": [[-2.67, 0.35, 0.18], [0.27, -2.26, 0.08], [0.16, 0.07, -2.32]]}], "infrared_active_frequencies_cm-1": [86, 112, 112, 148, 152, 157, 166, 170, 184, 249, 256, 263, 267, 278, 280, 308, 321, 332, 333, 341, 351, 353, 358, 372, 404, 443, 505, 559, 561, 562, 568, 582, 588], "permittivity_that_each_adds": [0.1, 0.41, 0.17, 3.22, 2.04, 2.87, 0.55, 0.81, 0.07, 0.03, 0.0, 0.07, 0.85, 0.84, 1.25, 0.33, 0.2, 0.3, 0.1, 0.06, 0.85, 0.34, 1.28, 0.16, 0.06, 0.0, 0.02, 0.01, 0.01, 0.15, 0.13, 0.0, 0.09], "other_optical_frequencies_cm-1": [94, 106, 126, 130, 143, 157, 164, 192, 203, 258, 299, 309, 325, 348, 402, 407, 412, 459, 468, 474, 500, 597, 644, 655], "highest_polar_longitudinal_frequency_cm-1": 652}, "measured": ["Measured: highest zone-centre phonon 668.6 cm⁻¹ (powder, Raman).", "Measured: static permittivity 19.7 (powder, Hakki-Coleman microwave resonator)."], "structure": {"cell": {"a": 5.64, "b": 5.732, "c": 9.804, "beta": 124.98}, "sites": [["La", "4e", 0.2389, 0.0412, 0.7496], ["Mg", "2a", 0, 0, 0], ["Sn", "2d", 0.5, 0, 0.5], ["O", "4e", 0.1613, 0.2066, 0.4519], ["O", "4e", 0.245, 0.7097, 0.4507], ["O", "4e", 0.3426, 0.0268, 0.2516]], "relaxed_in": "r²SCAN", "starting_structure": "a calculated one from the Materials Project"}, "ground_state": {"method": "r²SCAN", "program": "dft", "energy_above_hull_meV_per_atom": 0, "magnetic_order": "none"}, "notes_on_the_results": {"notes": ["Of the 17.4 that the ions add to the mean permittivity, 3.22 comes from the vibration at 148 cm⁻¹ (kinetic energy 39% O, 38% La and 20% Sn), 2.87 from that at 157 cm⁻¹ (38% La, 32% Sn and 27% O) and 2.04 from that at 152 cm⁻¹ (40% Sn, 30% La and 26% O). The lowest vibration that adds 0.1 or more is at 86 cm⁻¹ (84% La), and adds 0.10. The polar vibrations' mean frequency, weighted by what each adds and taken over inverse squares, is 180 cm⁻¹.", "The lowest optical vibration's kinetic energy is 84% La, and the highest one's 100% O.", "The structure's symmetry forbids piezoelectricity.", "The remaining notes are on the crystal's structure and ground state.", "Learned potentials relaxed some other structures of this formula and put them higher, and DFT didn't calculate them, so one may still be lower."]}, "run_times": {"this_property": ["r²SCAN DFPT Γ-point phonons, permittivity and Born charges with their ground state (20 atoms, 36 k-points, further k-points of its own for the field's response): 45 s on 16 vCPUs (AMD EPYC)."]}}